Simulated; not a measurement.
{"formula": "Ti3Nb2Mn3", "space_group": "Immm", "property": "relaxed structure and formation energy", "method": {"name": "r²SCAN", "program": "dft", "known_error": "On magnetic metals in our tests, it missed measured formation enthalpies by 0.08 eV per atom and volumes by 2% on average. Its competing phases and elements may have used any of our builds. Put on one zero, their energies agreed within 0.13 meV per atom in nine of ten, but about one magnetic run in fifty ended in another state."}, "notes": ["A learned potential took the relaxation's first steps, and DFT finished it. No distortion of lower symmetry was looked for, except any that an order of spins or orbitals brings, so the crystal may be unstable against one.", "The hull is built from a list of measured and predicted phases of these elements, in the same method. Most of those were relaxed by a learned potential and then loosely by DFT, which in a few left the potential's cell as it was.", "In our tests the cohesive energies of 22 transition metals missed by 0.4 eV per atom on average, and a compound carries its elements' errors in proportion.", "The states at the Fermi level are averaged over about 0.1 eV.", "A label such as Ti1 counts that element's sites, in the structure's order.", "The formation energy is relative to ω-Ti (lower in r²SCAN than its usual form), bcc Nb and antiferromagnetic δ-Mn (lower in r²SCAN than its usual form).", "Our list of phases has no other structure of this formula, so none was compared.", "r²SCAN can give a metal moments that are too large, or that the real one lacks, and can choose the wrong order."], "structure": {"cell": {"a": 3.154, "b": 4.379, "c": 17.85}, "sites": [["Ti", "2a", 0, 0, 0], ["Ti", "4j", 0.5, 0, 0.3853], ["Nb", "4i", 0, 0, 0.2476], ["Mn", "2c", 0.5, 0.5, 0], ["Mn", "4j", 0.5, 0, 0.1196]], "relaxed_in": "r²SCAN", "before_relaxation": {"source": "a calculated one from the Alexandria database", "space_group": "Immm", "cell": {"a": 3.075, "b": 4.437, "c": 17.152}, "sites": [["Ti", "2a", 0, 0, 0], ["Ti", "4j", 0.5, 0, 0.3863], ["Nb", "4i", 0, 0, 0.2416], ["Mn", "2c", 0.5, 0.5, 0], ["Mn", "4j", 0.5, 0, 0.1196]]}}, "values": {"formation_energy_eV_per_atom": -0.055, "energy_above_hull_meV_per_atom": 38, "cohesive_energy_eV_per_atom": 4.63, "band_gap_eV": 0.0, "states_at_fermi_level_per_eV_per_atom": 1.05, "unenhanced_sommerfeld_coefficient_mJ_per_K2_per_mol_of_atoms": 2.48, "density_g_per_cm3": 6.66, "volume_Å3_per_atom": 15.41, "magnetic_order": "antiferromagnetic", "kind_of_order_is_decided_in_this_method": true, "net_moment_μB_per_formula_unit": 0.0, "dimensions_of_bonding": 3, "is_polar": false, "nearest_neighbours_Å": {"Ti–Mn": 2.58, "Nb–Nb": 2.7}, "neighbours": {"Ti1": "8 Mn (4 at 2.65 and 4 at 2.70 Å) and 6 Ti (4 at 3.00 and 2 at 3.15 Å)", "Ti2": "6 Mn (2 at 2.58 and 4 at 2.70 Å), 4 Nb (2 at 2.92 and 2 at 3.23 Å) and 4 Ti (2 at 3.00 and 2 at 3.15 Å)", "Nb": "6 Nb (4 at 2.70 and 2 at 3.15 Å), 4 Mn (2 at 2.78 and 2 at 3.23 Å) and 4 Ti (2 at 2.92 and 2 at 3.23 Å)", "Mn1": "8 Ti (4 at 2.58 and 4 at 2.70 Å) and 4 Mn at 3.06 Å", "Mn2": "6 Ti (2 at 2.65 and 4 at 2.70 Å), 4 Nb (2 at 2.78 and 2 at 3.23 Å) and 4 Mn (2 at 3.06 and 2 at 3.15 Å)"}, "lowest_mixture_of_other_formulas": [{"formula": "TiMn", "space_group": "Pm-3m", "share_of_atoms": 0.75, "formation_energy_eV_per_atom": -0.124, "structure_is_by_analogy": true}, {"formula": "Nb", "share_of_atoms": 0.25}], "energy_above_that_mixture_meV_per_atom": 38}, "run_times": {"relaxation_and_ground_state": ["The learned potential PET-OMat, first guess at the structure, which DFT may not use (8 atoms): 8 s on 4 vCPUs (AMD EPYC).", "r²SCAN single point, 4 runs (8 atoms, spin-polarised): from 51 s (80 k-points) to 92 s (324 k-points, light settings) on 4 vCPUs (Intel Xeon), summing to 5.3 min.", "r²SCAN relaxation, 5 runs: from 8 s (8 atoms, 336 k-points, 8 steps) to 57 s (32 atoms, 96 k-points, spin-polarised, 7 steps) on 16 vCPUs, summing to 2.7 min.", "r²SCAN single point, 9 runs (8 atoms, light settings): from 14 s (336 k-points) to 75 s (336 k-points, spin-polarised) on 4 vCPUs (Intel Xeon), summing to 5.5 min.", "r²SCAN single point, 15 runs (spin-polarised): from 9 s (16 atoms, 168 k-points, light settings) to 45 s (16 atoms, 144 k-points, light settings) on 16 vCPUs, summing to 6.6 min.", "r²SCAN single point with band energies (16 atoms, 384 k-points, bands at 200 k-points, spin-polarised): 39 s on 16 vCPUs (AMD EPYC).", "Together these used 3.4 vCPU-hours."]}}